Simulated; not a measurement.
{"formula": "Na3In(PO4)2", "space_group": "C2/m", "property": "band gap's change with temperature", "method": {"name": "the non-adiabatic theory of Allen, Heine and Cardona, with r²SCAN's electrons and harmonic phonons from displaced atoms in a supercell, and a learned potential's thermal expansion", "program": "VASP 6.6.1, with our DFT code for the Born charges, the electronic permittivity and the expansion's effect on the gap; UPET 0.3.1 for the learned potentials; phonopy 4.13.0 to test the phonons; and our own scripts for the force constants, the longest polar waves, Fröhlich's estimate and the expansion", "known_error": "In our tests on tetrahedral group IV, III–V and II–VI semiconductors, 12 slopes near 300 K were typically 12% off measurement, mostly too gentle, and 15 zero-point shifts 40% off (most against the values in Miglio et al., arXiv:2011.12765), mostly too large in size, but other crystals may err far more: in LiH the method missed nearly all of the gap's measured fall from 0 to 300 K."}, "notes": ["Each shift, and each change of the cell, is from the static crystal, whose atoms are at rest. A band edge's shift is positive upward in energy. The edges' wave vectors are the ground state's, and a real or warm crystal may order its valleys otherwise. Excitons, spin–orbit coupling and the phonons' anharmonicity are left out.", "The thermal expansion is by the quasi-harmonic approximation to first order, in the learned potential PET-OMAD, on a structure that the potential relaxed and DFT didn't. Its strains are put on the cell that is given, and DFT gives their effect on the gap.", "Such potentials' expansions are typically 10 to 20% off measurement, and sometimes far more, and they often err on which axis expands more.", "The phonons were calculated in one supercell, of 56 atoms and with one wave vector for its electrons, and interpolated to a mesh of 16×16×10, with a correction for longer polar waves.", "A broadening of the levels by 20 meV leaves the polar phonons' part of the slope unsure by about 20%, and usually too steep.", "Fröhlich's binding, αħω, is what the field of the polar phonons alone would give a carrier at its band edge, and is only for comparison. Its mass is the square of the mean of √m over directions and over the edge's bands, a polar phonon's energy from the edge.", "A band edge's k is in the reciprocal vectors of the cell that is given.", "The gap at 300 K is the ground state's gap plus the shift, so it has that gap's error.", "The remaining notes are on the crystal's structure and ground state.", "The gap in r²SCAN is typically 20 to 30% too narrow, by our tests."], "caution": "Some of these results are doubtful; see the notes after them.", "values": {"slope_at_300_K_meV_per_K": -1.45, "zero_point_shift_meV": -686, "shift_at_300_K_meV": -951, "change_from_0_to_300_K_meV": -265, "band_gap_at_300_K_in_r²SCAN_eV": 3.29, "by_vibrations_at_a_fixed_lattice": {"slope_at_300_K_meV_per_K": -1.24, "zero_point_shift_meV": -632, "shift_at_300_K_meV": -858}, "by_thermal_expansion": {"slope_at_300_K_meV_per_K": -0.21, "zero_point_shift_meV": -53, "shift_at_300_K_meV": -93}, "valence_edge_at_a_fixed_lattice": {"at": "the zone-boundary point k = (1, 0, 0)", "slope_at_300_K_meV_per_K": 0.64, "zero_point_shift_meV": 378, "shift_at_300_K_meV": 494}, "conduction_edge_at_a_fixed_lattice": {"at": "Γ", "slope_at_300_K_meV_per_K": -0.59, "zero_point_shift_meV": -254, "shift_at_300_K_meV": -363}, "frohlich_coupling": {"hole": 7.7, "electron": 3.7}, "frohlich_binding_meV": {"hole": 357, "electron": 173}, "frohlich_mass_m_e": {"hole": 2.3, "electron": 0.54}, "mean_electronic_permittivity": 2.6, "mean_static_permittivity": 11.2, "mean_polar_phonon_meV": 46, "mean_phonon_meV": 53, "rms_displacement_along_one_axis_pm": {"O": {"0 K": 6.0, "300 K": 9.9}, "Na": {"0 K": 6.8, "300 K": 12.5}, "P": {"0 K": 4.0, "300 K": 6.9}, "In": {"0 K": 3.4, "300 K": 7.1}}, "volume_change_in_a_learned_potential_percent": {"0 K": 1.15, "300 K": 2.12}, "axes_change_at_300_K_in_a_learned_potential_percent": {"a": 0.63, "b": 0.43, "c": 1.05}}, "structure": {"cell": {"a": 8.635, "b": 5.466, "c": 7.023, "beta": 90.14}, "sites": [["Na", "2a", 0, 0, 0], ["Na", "4i", 0.3104, 0, 0.7854], ["In", "2c", 0, 0, 0.5], ["P", "4i", 0.3469, 0, 0.2775], ["O", "4i", 0.2454, 0, 0.4571], ["O", "4i", 0.2493, 0, 0.099], ["O", "8j", 0.0452, 0.2701, 0.7213]], "relaxed_in": "r²SCAN", "starting_structure": "a calculated one from the Materials Project"}, "ground_state": {"method": "r²SCAN", "program": "our DFT code", "energy_above_hull_meV_per_atom": 0, "band_gap_eV": 4.24, "magnetic_order": "none"}, "notes_on_the_results": {"notes": ["A second learned potential, PET-MAD, gives its own expansion, likewise of a structure that it relaxed, which moves the gap by −54 meV at 0 K and −91 meV at 300 K, with a slope of −0.207 meV/K.", "Halving that mesh moves the shifts at 0 and 300 K by 40 and 16 meV, and the slope by 0.11 meV/K.", "A hole couples so strongly that it may well trap itself, which this theory leaves out.", "In VASP's runs for the vibrations, the gap between the wave vectors of the ground state's edges is 4.23 eV before any shift."]}, "run_times": {"this_property": ["Our DFT code, r²SCAN single point, 8 runs (14 atoms): from 10 s (64 k-points) to 17 s (240 k-points) on 4 vCPUs (AMD EPYC), summing to 2.0 min.", "Our DFT code, r²SCAN DFPT permittivity and Born charges with their ground state (14 atoms, 64 k-points, further k-points of its own for the field's response): 13 s on 16 vCPUs (AMD EPYC).", "The learned potential PET-OMAD, relaxation, and quasi-harmonic phonons in supercells (14-atom unit cell): 3.5 min on 4 vCPUs (AMD EPYC).", "Our DFT code, r²SCAN single point with band energies, 9 runs (14 atoms, 64 k-points): from 9 s (bands at 16 k-points) to 13 s (bands at 53 k-points) on 4 vCPUs (AMD EPYC), summing to 1.7 min.", "The learned potential PET-MAD, relaxation, and quasi-harmonic phonons in supercells (14-atom unit cell): 3.5 min on 4 vCPUs (AMD EPYC)."]}}